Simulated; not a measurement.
{"defect": "interstitial H", "place": "0.9 Å from the electrode's outer plane at interface 1", "stack": "amorphous HfO₂ between TiN(111) electrodes with 5.2 more O per nm²", "series": ["Interstitial H, in a stack of amorphous HfO₂ between TiN(111) electrodes with 5.2 more O per nm², by its depth", "Interstitials at interface 1, in a stack of amorphous HfO₂ between TiN(111) electrodes with 5.2 more O per nm², by the element", "Interstitial H at the interface, for amorphous HfO₂ between electrodes, by the electrode"], "model": "The clean cell has 276 atoms and an area of 116 Å², with sides of 10.8 and 10.8 Å. It repeats the electrode and the oxide with no vacuum, so it's a shorted capacitor with two interfaces, whose outer planes of metal are 18.9 Å apart. The electrode is 7 atomic planes of rock-salt TiN(111), ending in Ti. It has r²SCAN's lattice. The oxide has 6 O atoms beyond its formula for each interface. So thin a glass lies partly in layers along the electrodes. The Ti-ended electrode has taken more than the further oxygen, and has left three or four neutral O vacancies through the film, so this oxide is reduced, and most of its inner sites lie near one. The learned potential PET-MAD melted the oxide and cooled it over 19 ps to its bulk's density, with springs that kept the electrode whole and the layers from mixing. r²SCAN took one such stack, tried 56 local disturbances on it (none of the last round lowered it by over 0.06 eV), and relaxed its atoms and period. It is one model, and a real interface has many structures. A barrier comes from a straight line through the oxide's inner potentials, extended towards the metal, though in a glass they can bend. ", "method": "Plane-wave PAW DFT, with waves that fade out about a cutoff of 510 eV and end at 561, a shifted 2×2×1 k-mesh and 0.2 eV of Gaussian smearing, extrapolated to none. The meta-GGA r²SCAN relaxed all the atoms. The screened hybrid HSE06, the meta-GGA LAK and the GGA PBEsol are single points on its structures. Each functional's last run had a search for lower electronic states, and a free spin unless a note says otherwise. A hybrid gives the oxide the widest gap of these, and is the least suited to the metal. The learned potential PET-MAD tried it in 14 voids of this region, and relaxed 27 more starts around the best. r²SCAN relaxed 3 of the resulting forms. Before r²SCAN's lowest form was chosen, another learned potential relaxed 64 distortions of the best so far, and r²SCAN relaxed 1 of the new forms that it gave. The lattice is the clean stack's. Every formation energy includes r²SCAN's step to a 4×4×1 mesh, which is +0.00 eV. The oxide's band edges are its bulk's in the same functional, lined up by the potential at its inner atoms. A glass's lie in the tails of its bands. The cell is neutral, so any charge on the defect comes from the electrodes, whose Fermi level sets it. Every value is for this cell's 8.6 × 10¹³ defects per cm², with no correction to a lone defect. Inside the oxide that density favours smaller charges, lowers a positive defect's levels and raises a negative one's. No value has vibrations or temperature.", "known_errors": "Against 10 measured barriers for electrons, in stacks with stoichiometric interfaces, HSE06 was 1.34 eV off on average (42% of their size), mostly too low. That failed our check, as it did no better between like cases than predicting no change. Against 8 measured barriers for electrons, in stacks with oxidised interfaces, HSE06 was 0.80 eV off on average (25% of their size), mostly too low. That failed our check, as it did no better between like cases than predicting no change. A defect's shift of the barrier had the measured sign in 9 of 9 cases in HSE06, as a median over sites, though 7 of those medians were under 0.1 eV. No formation energy or size of a shift was checked. Where this model's barriers differ from a real gate's, a defect inside the oxide can take another charge there, and its energy differs by about its charge times that. In r²SCAN, doubling the cell's area (at one k-point) lowered the formation energies of charged defects inside the oxide by 0.07 to 0.21 eV in HfO₂ (four cases, averaging 3.5% of their mean size) and by 0.4 to 0.5 eV in SiO₂ (three, 23%). It moved two in amorphous Al₂O₃ by −0.1 and +0.7 eV, the second of which had rebuilt the small cell's glass, and two at an interface by up to 0.06 eV. A harder search, from other random starts, agreed within 0.02 eV in 22 of 23 sampled cases, and lowered one O vacancy in a glass by 1.4 eV (23%). Both used only PET-MAD. Further starts from another learned potential lowered 5 of 50 cases by over 0.1 eV, by a median of 0.4 eV (19%) and up to 4.8, and the method says whether this case had those. No search annealed, so a lower form can still be missed, above all in a glass.", "notes": ["In r²SCAN the bonding also changed over 5 Å from the defect (Hf171–O235 and Hf171–O217), which is particular to this model, and the bands' shifts include that dipole.", "In PBEsol the oxide's inner atoms hold a little charge at the Fermi level, in the tails of the electrode's states or in states of their own.", "The clean oxide has filled states of its own in its gap, 0.7 and 1.3 eV under the Fermi level in r²SCAN.", "With a free spin HSE06 makes a false magnet of this electrode (0.12 μB on its average atom), so its values here have no spin."], "conventions": "A formation energy exchanges atoms with H₂ molecules. Edges and peaks count from the Fermi level, and the near atoms' places from the defect, with z rising through the oxide from interface 1 to 2. The barrier runs from the Fermi level to the oxide's conduction edge. The bands' shift fades towards a far electrode because the two are shorted. The barrier's shift follows that of the bands back to the nearer interface, and a positive one raises the electrode's effective work function.", "formation_energy_eV": {"HSE06": -0.83, "LAK": -0.68, "r²SCAN": -0.68, "PBEsol": -0.67}, "electron_barrier_of_the_clean_interface_eV": {"HSE06": 0.58, "LAK": 0.39, "r²SCAN": 0.41, "PBEsol": 0.34}, "shift_of_that_barrier_eV": {"HSE06": 0.32, "LAK": 0.28, "r²SCAN": 0.25, "PBEsol": 0.18}, "agreement_of_the_functionals": {"formation_energy": "the same sign in all, with a spread of 0.16 eV, or 22% of its mean size", "shift_of_the_barrier": "the same sign in all, with a spread of 0.14 eV, or 54% of its mean size"}, "relaxed_structure": {"r²SCAN": {"bonds_angstrom": {"H277": {"Ti93": 1.91, "Ti96": 2.0, "Ti92": 2.09}}, "new_bonds_between_host_atoms_angstrom": {"O170–Hf178": 2.58, "Hf171–O235": 2.38, "O220–Hf246": 2.53}, "broken_bonds_angstrom": {"Ti92–O220": 3.48, "Ti93–O220": 4.03, "Ti96–O220": 3.25, "Hf171–O217": 3.07}, "largest_move_of_a_host_atom_angstrom": {"within 5 Å": 1.65, "beyond": 0.34}, "near_atoms_angstrom": {"H277": [0.0, 0.0, 0.0], "Ti93": [-0.45, 1.61, -0.93], "Ti96": [1.67, -0.59, -0.94], "Ti92": [-1.26, -1.35, -0.97], "O220": [0.44, -0.96, 2.04], "Hf108": [1.05, 1.06, 2.02], "N80": [1.24, 1.08, -2.02], "N76": [-1.65, 0.35, -2.04], "O158": [0.72, 2.55, 0.48], "N79": [0.42, -1.79, -2.06], "O265": [2.73, 0.43, 0.64], "O188": [-2.68, -0.93, 0.41], "O180": [-2.09, 2.16, 0.32], "O269": [-0.73, -2.92, 0.52], "Hf132": [-1.57, -1.61, 2.14], "O177": [2.16, -2.32, 0.38], "O162": [-0.8, 1.58, 2.67]}}}, "other_minima_without_the_electronic_search": {"r²SCAN": [{"eV_higher": 0.03, "bonded_to": "three Ti"}, {"eV_higher": 0.28, "bonded_to": "three Ti and one Hf"}]}, "electrons": {"HSE06": {"oxide_edges_nearest_the_defect_in_the_clean_stack_eV": {"valence": -4.97, "conduction": 0.58}, "bader_electrons_gained_by_the_electrode": -0.28, "bader_charges": {"H277": -0.66, "Ti93": 1.8, "Ti96": 1.73, "Ti92": 1.78}, "their_changes_from_the_clean_stack": {"Ti93": -0.03, "Ti96": -0.03, "Ti92": -0.01}, "shift_of_the_oxide's_bands_eV_by_distance_from_that_interface": {"4 Å": 0.23, "7 Å": 0.23, "10 Å": 0.18, "12 Å": 0.13, "15 Å": 0.07}}, "LAK": {"oxide_edges_nearest_the_defect_in_the_clean_stack_eV": {"valence": -4.19, "conduction": 0.39}, "bader_electrons_gained_by_the_electrode": -0.31, "bader_charges": {"H277": -0.7, "Ti93": 1.83, "Ti96": 1.76, "Ti92": 1.81}, "their_changes_from_the_clean_stack": {"Ti93": -0.01, "Ti96": -0.02, "Ti92": -0.01}, "spin_on_the_near_atoms_muB": 0.0, "shift_of_the_oxide's_bands_eV_by_distance_from_that_interface": {"4 Å": 0.21, "7 Å": 0.19, "10 Å": 0.16, "12 Å": 0.11, "15 Å": 0.06}}, "r²SCAN": {"oxide_edges_nearest_the_defect_in_the_clean_stack_eV": {"valence": -4.04, "conduction": 0.41}, "bader_electrons_gained_by_the_electrode": -0.26, "bader_charges": {"H277": -0.67, "Ti93": 1.76, "Ti96": 1.7, "Ti92": 1.74}, "their_changes_from_the_clean_stack": {"Ti93": -0.02, "Ti96": -0.02, "Ti92": -0.01}, "spin_on_the_near_atoms_muB": 0.0, "shift_of_the_oxide's_bands_eV_by_distance_from_that_interface": {"4 Å": 0.19, "7 Å": 0.18, "10 Å": 0.14, "12 Å": 0.1, "15 Å": 0.05}}, "PBEsol": {"oxide_edges_nearest_the_defect_in_the_clean_stack_eV": {"valence": -3.56, "conduction": 0.34}, "bader_electrons_gained_by_the_electrode": -0.2, "bader_charges": {"H277": -0.6, "Ti93": 1.66, "Ti96": 1.61, "Ti92": 1.65}, "their_changes_from_the_clean_stack": {"Ti93": -0.04, "Ti96": -0.03, "Ti92": -0.02}, "spin_on_the_near_atoms_muB": 0.0, "shift_of_the_oxide's_bands_eV_by_distance_from_that_interface": {"4 Å": 0.13, "7 Å": 0.13, "10 Å": 0.09, "12 Å": 0.06, "15 Å": 0.03}}}, "run_times": ["survey of an interstitial's places with the learned potential PET-MAD (277 atoms): 223 s on 16 vCPUs (AMD EPYC).", "search of the defect's forms with the learned potential PET-MAD (277 atoms): 339 s on 16 vCPUs (AMD EPYC).", "relaxation with r²SCAN, 6 runs (276 to 277 atoms): 134 to 1,188 s each on 16 vCPUs (AMD EPYC, AMD EPYC 9755).", "single point with r²SCAN, 4 runs (276 to 277 atoms): 274 to 1,009 s each on 32 vCPUs (AMD EPYC).", "relaxations with a learned potential, and not DFT (277 atoms): 9 s on one shared H100.", "single point with HSE06, 2 runs (276 atoms): 90 to 1,919 s each on one H200.", "run in the DFT code that needed a larger machine (277 atoms): 2,362 s on 32 vCPUs (AMD EPYC 9755).", "single point with HSE06 (277 atoms): 5,033 s on 60 vCPUs (Intel Xeon).", "single point with LAK, 2 runs (276 to 277 atoms): 884 to 1,930 s each on 32 vCPUs (AMD EPYC, Intel Xeon).", "single point with PBEsol, 2 runs (276 to 277 atoms): 412 to 1,495 s each on 32 vCPUs (AMD EPYC, AMD EPYC 9755)."]}